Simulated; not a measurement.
{"formula": "CsI", "space_group": "Fm-3m", "property": "lattice thermal conductivity", "of": {"temperature_K": 300}, "method": {"name": "the phonons' Boltzmann equation with three-phonon, four-phonon and isotope scattering, and wave-like tunnelling between branches, on forces from r²SCAN+rVV10", "program": "The DFT code, phono3py 4.13 and FourPhonon 1.3, with our own scripts for the force constants", "known_error": "In our tests near 300 K, some in PBEsol, crystals that were too anharmonic for this method or had imaginary modes came out at 0.3 to 4 times the measured value."}, "notes": ["Wavevectors q are in the reciprocal axes of the conventional cell.", "The values leave out spin–orbit coupling.", "The remaining notes are on the crystal's structure and ground state.", "A real form can lie above another if it is made at high pressure or temperature. DFT can also misrank two forms, as r²SCAN puts rutile above anatase, and hcp Co above bcc.", "The gap of a halide in r²SCAN+rVV10 is typically 25 to 35% too narrow, by our tests.", "With spin–orbit coupling a gap in r²SCAN+rVV10 is usually too narrow, so it needn't be nearer the real one than the gap without."], "caution": "Some of these results are doubtful; see the notes after them.", "structure": {"cell": {"a": 7.674}, "sites": [["Cs", "4a", 0, 0, 0], ["I", "4b", 0.5, 0.5, 0.5]], "relaxed_in": "r²SCAN+rVV10", "starting_structure": "a calculated one from the Materials Project"}, "values": {"conductivity_W_per_m_K": null}, "ground_state": {"method": "r²SCAN+rVV10", "program": "dft", "energy_above_hull_meV_per_atom": 41, "magnetic_order": "none"}, "notes_on_the_results": {"notes": ["The conductivity isn't settled, since in displacements as large as thermal motion's at 300 K the cubic forces are 35.9% of the harmonic ones, and we trust force constants of the lattice at rest only up to 30%. Its phonons' widths are on average 4.9% of their frequencies. The fitted force constants give no imaginary phonon.", "The solution itself came to 1.85 W/(m K), as a mean over directions. That and the figures below may be far off, and count as no values. In our tests, crystals that were too anharmonic mostly came out at 0.4 to 0.9 times their measured conductivities, but CuI at 4 times. The force constants were fitted to the forces in 72 randomly displaced supercells, with Born charges found by perturbation theory with r²SCAN.", "The heat capacity is 0.73 MJ/(m³ K). In displacements as large as classical thermal motion's, the cubic forces are 36% of the harmonic ones. The strongest bonds set that figure, which says little of a loosely held atom. Over all the modes, most of which carry little heat, the phonons' widths are on average 4.9% of their frequencies, and would be 2.6% without four-phonon scattering. Four-phonon collisions make 26% of the scattering of those that carry the heat.", "Half of the heat is carried by phonons below 30 cm⁻¹, and nine tenths below 56, in a spectrum that reaches 91. Half is carried by free paths of over 9.4 nm, in modes that hold 16% of the heat capacity. Half is carried by phonons that are faster than 1.6 km/s, and half by those that live longer than 4.8 ps. These medians follow whichever modes still carry the heat, so more scattering can raise them.", "By frequency, in steps of 10 cm⁻¹ from zero, the shares of the heat are 6, 16, 27, 22, 14, 9 and 4%, with 2% above 70. By branch, counted from the lowest at each wavevector, they are 32, 33, 25, 6, 2 and 2%.", "These are the 8 modes with the largest shares of the heat on this mesh of 9,261 wavevectors, each with its number of equivalent wavevectors, its frequency, speed and lifetime, and their joint share: branch 3 at q = (1/21, 1/21, 1/21), ×8, 7 cm⁻¹, 1.9 km/s, 110 ps, 1.3%; branch 1 at q = (5/21, 1/7, 1/21), ×48, 10 cm⁻¹, 1.6 km/s, 22 ps, 0.7%; branch 2 at q = (1/7, 1/21, 1/21), ×24, 7 cm⁻¹, 1.8 km/s, 30 ps, 0.6%; branch 1 at q = (1/7, 1/7, 1/21), ×24, 8 cm⁻¹, 1.9 km/s, 22 ps, 0.5%; branch 1 at q = (2/7, 4/21, 2/21), ×48, 15 cm⁻¹, 2.0 km/s, 10 ps, 0.5%; branch 1 at q = (1/3, 1/7, 1/21), ×48, 12 cm⁻¹, 1.4 km/s, 20 ps, 0.5%; branch 2 at q = (1/3, 1/7, 1/21), ×48, 19 cm⁻¹, 2.3 km/s, 6.9 ps, 0.5%; branch 1 at q = (1/3, 5/21, 1/21), ×48, 13 cm⁻¹, 1.3 km/s, 22 ps, 0.4%. The modes nearest Γ also stand for the longer waves that the mesh misses, so their shares, and those of the lowest frequencies, depend on the mesh. The four-phonon rates are sampled at random, so the lifetime and share of a mode that is scattered mostly that way can be far off.", "It would be 62% higher without four-phonon scattering, the same with one isotope of each element, and 11% lower by relaxation times, which treat every collision as resisting the flow. The rise without four-phonon scattering is more than those collisions' share suggests, partly since it rests on modes with little other scattering, which are sampled coarsely. Tunnelling between modes gives 4% of it, or 0.07 W/(m K), which is left out of the shares of the heat above. In grains of 100 nm, whose walls scatter every phonon, it is 1.65 W/(m K), or 89% as much. That includes 0.07 W/(m K) of tunnelling, which was calculated again with the walls' scattering added to the modes' widths. Of the heat in those grains, tunnelling aside, half is carried below 32 cm⁻¹ and nine tenths below 56, and the lowest three branches carry 90%. Tunnelling isn't calculated again for the mean values without four-phonon scattering and with one isotope of each element, but is held at 0.07 W/(m K).", "By the fitted force constants, the lowest optical mode at Γ is 69 cm⁻¹, with 51% of its kinetic energy on I and 49% on Cs; and the lowest mode of the waves that double the cell, at X, is 16 cm⁻¹, moving the atoms mostly across the wavevector, with 51% of its kinetic energy on I and 49% on Cs. Under 40 cm⁻¹ the fit can be off by tens of cm⁻¹, and can hide a weak instability. A mode can be low because its atoms are heavy, so these shares needn't show which atom is held most loosely.", "At 300 K its phonons are strongly damped. Heat then also shifts their frequencies, which is left out, and can change the value by a third or more.", "A separate calculation of its harmonic spectrum, by frozen waves, found no imaginary mode at its own wavevectors.", "The remaining notes are on the crystal's structure and ground state.", "The crystal lies 41 meV per atom above another structure of this formula, a measured one (COD 9008790) in space group Pm-3m."]}, "run_times": {"this_property": ["Drawing of randomly displaced supercells: 1 s on 4 vCPUs (Intel Xeon).", "r²SCAN+rVV10 single point, 54 runs: from 12 s (22 atoms, 2 k-points) to 26 s (24 atoms, 4 k-points) on 4 vCPUs (AMD EPYC), summing to 16 min.", "r²SCAN+rVV10 single point, 22 runs: from 6 s (28 atoms, 6 k-points) to 15 s (32 atoms, 6 k-points) on 16 vCPUs (AMD EPYC), summing to 3.8 min.", "r²SCAN DFPT permittivity and Born charges with their ground state (2 atoms, 5×5×5 k-mesh, further k-points of its own for the field's response): 13 s on 4 vCPUs (AMD EPYC).", "phono3py and FourPhonon, phonon Boltzmann transport with three-phonon scattering and randomly sampled four-phonon processes, after a fit of force constants to given forces (2 atoms, 9,261 three-phonon q-points): 94 s on 16 vCPUs (Intel Xeon).", "Together these used 2.5 vCPU-hours."]}}